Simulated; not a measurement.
{"formula": "Y6NiAs2", "space_group": "P-62m", "property": "orbital make-up of the electronic states", "method": {"name": "r²SCAN, with Löwdin's projections of the states", "program": "our DFT code", "known_error": "In our tests on 61 crystals, our DFT code and VASP agreed within 0.05 eV on a centre and 1 point on a share nine times in ten, but another choice of orbitals often changes a share by 10 to 60% of itself, and typically moves a centre by 0.1 eV, or by 0.3 for an early metal's d and 0.7 for a metal's p."}, "notes": ["Our DFT code projects the states on free atoms' orbitals, made orthogonal by Löwdin's method, and our own script averages over energy, so counts and shares are approximate.", "A shell's centre is the mean energy of the middle 80% of its filled states, over all its element's atoms, and its marks are the means around their 10% and 90% points. Its count includes its share of the bonds, so a formally empty shell has one too.", "Energies are from the Fermi level, and states are counted down to −12 eV, or −17 for Y 4d, As 4s and As 4p. A shell may have gaps between its marks, so its centre is a mean and needn't be a level. Weight in a distant band can pull a mark far out, and the centre too.", "Densities of states are of both spins, and are converged to about 5%, except beside narrow peaks and in dips. Those at the Fermi level are averaged over about 0.1 eV, so beside a steep edge they take in its tail.", "The rest of the states lies in shells that aren't named, such as most elements' outer s, or in no orbital, as between the atoms. Most metals' empty p shells aren't projected on, so their neighbours' counts and shares take in part of that weight.", "The d shell of Y is wide enough to take in part of the neighbours' states, so its weight in the filled states and at the Fermi level can be too high.", "The remaining notes are on the crystal's structure and ground state.", "r²SCAN can give a metal moments that are too large, or that the real one lacks, and can choose the wrong order."], "values": {"filled_shells": {"Y 4d": {"electrons_per_atom": 2.1, "centre_eV": -1.84, "lower_mark_eV": -4.9, "upper_mark_eV": -0.4}, "Ni 3d": {"electrons_per_atom": 8.8, "centre_eV": -2.06, "lower_mark_eV": -2.4, "upper_mark_eV": -1.4}, "As 4s": {"electrons_per_atom": 1.5, "centre_eV": -11.28, "lower_mark_eV": -11.5, "upper_mark_eV": -10.4}, "As 4p": {"electrons_per_atom": 3.9, "centre_eV": -3.35, "lower_mark_eV": -4.4, "upper_mark_eV": -1.8}}, "states_at_the_fermi_level_per_eV_per_atom": 0.52, "mean_states_per_eV_per_atom_in_ranges_from_the_fermi_level": {"−1.5 to 0 eV": 0.68, "−0.3 to 0 eV": 0.48, "0 to 0.3 eV": 0.75, "0 to 1.5 eV": 0.85}, "shares_at_the_fermi_level_percent": {"Y 4d": 80, "Ni 3d": 5, "As 4p": 3, "the rest": 11}, "states_at_the_fermi_level_per_eV_per_atom_of_its_element": {"Y 4d": 0.62, "Ni 3d": 0.24, "As 4s": 0.009, "As 4p": 0.079}}, "structure": {"cell": {"a": 7.988, "c": 4.028}, "sites": [["Y", "3f", 0.4123, 0, 0], ["Y", "3g", 0.7552, 0, 0.5], ["Ni", "1a", 0, 0, 0], ["As", "2d", "1/3", "2/3", 0.5]], "relaxed_in": "r²SCAN", "starting_structure": "a calculated one from the Alexandria database"}, "ground_state": {"method": "r²SCAN", "program": "our DFT code", "energy_above_hull_meV_per_atom": 88, "magnetic_order": "ferromagnetic"}, "notes_on_the_results": {"notes": ["Within 1.5 eV of the Fermi level the density of states, per eV and atom and averaged over about 0.1 eV, is highest (1.14) at +0.35 eV. Within 1.5 eV of the Fermi level it is lowest (0.47) at −0.30 eV."]}, "run_times": {"this_property": ["Our DFT code, r²SCAN single point with density of states (9 atoms, 225 k-points, 1,600-point k-mesh for the density of states, spin-polarised): 61 s on 16 vCPUs (AMD EPYC)."]}}